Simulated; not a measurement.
{"formula": "CuInGeS4", "space_group": "I-4", "property": "orbital make-up of the electronic states", "method": {"name": "r²SCAN, with Löwdin's projections of the states", "program": "our DFT code", "known_error": "In our tests on 61 crystals, our DFT code and VASP agreed within 0.05 eV on a centre and 1 point on a share nine times in ten, but another choice of orbitals often changes a share by 10 to 60% of itself, and typically moves a centre by 0.1 eV, or by 0.3 for an early metal's d and 0.7 for a metal's p."}, "notes": ["Our DFT code projects the states on free atoms' orbitals, made orthogonal by Löwdin's method, and our own script averages over energy, so counts and shares are approximate.", "A shell's centre is the mean energy of the middle 80% of its filled states, over all its element's atoms, and its marks are the means around their 10% and 90% points. Its count includes its share of the bonds, so a formally empty shell has one too.", "Energies are from the valence-band top, and states are counted down to −12 eV, or −17 for In 5s, In 5p, Ge 4s, Ge 4p and S 3p. A shell may have gaps between its marks, so its centre is a mean and needn't be a level. Weight in a distant band can pull a mark far out, and the centre too.", "The shares of the highest filled and the lowest empty state are means over any states that are degenerate with them. Those within 0.3 eV can differ, since a flatter band nearby can outweigh that state.", "The rest of the states lies in shells that aren't named, such as most elements' outer s, or in no orbital, as between the atoms. Most metals' empty p shells aren't projected on, so their neighbours' counts and shares take in part of that weight.", "These states are calculated without spin–orbit coupling, which would split In 5p.", "The remaining notes are on the crystal's structure and ground state.", "r²SCAN puts Cu's and Ag's filled d levels too high, so such a compound's gap is typically 0.6 to 1.1 eV too narrow, and can close."], "values": {"filled_shells": {"Cu 3d": {"electrons_per_atom": 9.7, "centre_eV": -1.29, "lower_mark_eV": -3.2, "upper_mark_eV": -0.3}, "In 5s": {"electrons_per_atom": 1.0, "centre_eV": -6.77, "lower_mark_eV": -13.6, "upper_mark_eV": -3.3}, "In 5p": {"electrons_per_atom": 1.5, "centre_eV": null, "lower_mark_eV": null, "upper_mark_eV": -1.8}, "Ge 4s": {"electrons_per_atom": 1.2, "centre_eV": -10.34, "lower_mark_eV": -14.9, "upper_mark_eV": -6.4}, "Ge 4p": {"electrons_per_atom": 2.2, "centre_eV": null, "lower_mark_eV": null, "upper_mark_eV": -2.7}, "S 3p": {"electrons_per_atom": 4.6, "centre_eV": -3.23, "lower_mark_eV": -6.1, "upper_mark_eV": -0.8}}, "shares_within_0.3_eV_of_the_valence_band_top_percent": {"Cu 3d": 50, "S 3p": 45, "In 5p": 1, "Ge 4p": 1, "the rest": 3}, "shares_within_0.3_eV_of_the_conduction_band_bottom_percent": {"S 3p": 30, "In 5s": 25, "Ge 4s": 11, "Cu 3d": 2, "In 5p": 1, "the rest": 31}, "shares_of_the_highest_filled_state_percent": {"S 3p": 49, "Cu 3d": 48, "the rest": 4}, "shares_of_the_lowest_empty_state_percent": {"In 5s": 26, "S 3p": 26, "Ge 4s": 11, "Cu 3d": 1, "the rest": 36}}, "structure": {"cell": {"a": 5.573, "c": 10.092}, "sites": [["Cu", "2a", 0, 0, 0], ["In", "2b", 0, 0, 0.5], ["Ge", "2c", 0, 0.5, 0.25], ["S", "8g", 0.2264, 0.2444, 0.1342]], "relaxed_in": "r²SCAN", "starting_structure": "a calculated one from the Materials Project"}, "ground_state": {"method": "r²SCAN", "program": "our DFT code", "energy_above_hull_meV_per_atom": 0, "magnetic_order": "none"}, "notes_on_the_results": {"notes": ["Part of In 5p lies far down, among the s bands, which pull its lower mark down to −13.9 eV, and can pull its centre too, which comes out at −6.22 eV, so neither is given as a value.", "Part of Ge 4p lies far down, among the s bands, which pull its lower mark down to −13.2 eV, and can pull its centre too, which comes out at −6.75 eV, so neither is given as a value."]}, "run_times": {"this_property": ["Our DFT code, r²SCAN single point with density of states (7 atoms, 5×5×5 k-mesh, 12×12×12 k-mesh for the density of states): 18 s on 16 vCPUs (AMD EPYC)."]}}